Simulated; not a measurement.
{"material": "amorphous Al₅₆Hf₄₄ oxide", "nominal_atomic_percent": {"Al": 20.59, "Hf": 16.18, "O": 63.24}, "how_its_cells_were_made": "The learned potential PET-MAD-S 1.6 cooled 6 melts of about 99 atoms (starting temperature 3900 to 4400 K) at 86 to 97 K/ps, with its pressure corrected to DFT's, to 45% of their starting temperature, and then to 300 K in a few ps. VASP, in r²SCAN+rVV10 without spin, then relaxed each glass's atoms and volume at 0 K. Springs kept the hot anions from pairing. So fast a quench leaves more disorder than a real glass has, and the composition may really crystallise or unmix.", "cell": "Number 6 of 6. One cell's values scatter about the glass's.", "atoms_in_the_cell": {"Al": 20, "Hf": 16, "O": 62}, "structure": {"method": "A learned potential's quench, last relaxed in r²SCAN+rVV10 by our DFT code.", "cubic_cell_side_angstrom": 10.37, "positions_angstrom": {"Al": [[7.27, 0.77, 6.55], [9.23, 6.61, 3.66], [7.39, 3.9, 9.21], [7.49, 5.13, 1.21], [9.08, 9.24, 4.37], [4.74, 3.68, 1.82], [0.81, 1.47, 4.68], [0.69, 5.84, 7.68], [8.6, 8.08, 7.42], [3.56, 8.34, 4.31], [0.91, 9.37, 6.39], [0.52, 4.39, 4.68], [8.94, 0.11, 8.99], [5.88, 9.23, 8.63], [6.5, 1.25, 0.55], [1.05, 8.79, 2.42], [1.36, 1.11, 0.23], [5.0, 6.2, 10.12], [3.43, 3.25, 4.38], [3.07, 5.79, 5.37]], "Hf": [[4.15, 1.73, 9.44], [5.32, 3.23, 6.71], [4.18, 8.92, 0.66], [3.84, 0.83, 2.73], [2.53, 5.84, 2.02], [7.07, 3.02, 3.72], [2.59, 4.48, 9.36], [0.05, 2.31, 7.55], [6.05, 6.51, 5.14], [9.1, 0.9, 2.01], [8.27, 5.08, 6.63], [3.77, 0.34, 6.44], [6.47, 9.32, 3.56], [0.84, 8.23, 9.85], [10.13, 4.01, 1.57], [3.15, 7.68, 7.72]], "O": [[4.64, 9.06, 7.43], [1.09, 4.09, 7.9], [9.43, 6.43, 7.65], [4.1, 6.99, 1.23], [8.75, 1.13, 7.49], [2.75, 9.24, 2.87], [9.69, 5.59, 5.13], [6.63, 5.47, 10.12], [8.78, 5.78, 2.16], [2.29, 1.8, 3.74], [1.28, 7.4, 1.35], [2.76, 6.74, 3.86], [5.43, 0.07, 9.87], [0.24, 0.98, 9.14], [5.37, 9.95, 1.99], [4.64, 4.71, 5.35], [2.34, 2.53, 9.97], [4.97, 2.46, 3.56], [0.72, 4.99, 3.06], [6.58, 4.5, 7.65], [4.78, 2.04, 1.14], [4.09, 3.4, 8.29], [2.83, 8.59, 9.65], [7.04, 2.41, 5.65], [10.36, 2.87, 5.44], [7.4, 9.5, 7.82], [8.89, 3.69, 7.99], [10.18, 0.31, 3.82], [2.17, 4.28, 5.14], [7.21, 4.87, 4.82], [5.56, 7.94, 9.79], [9.38, 8.73, 9.02], [9.62, 8.85, 6.08], [3.73, 2.25, 5.85], [4.23, 7.12, 5.9], [5.6, 1.14, 7.23], [10.29, 8.06, 3.59], [9.01, 2.92, 3.05], [6.38, 2.51, 9.64], [2.97, 0.39, 0.81], [8.17, 0.59, 0.14], [7.14, 1.53, 2.24], [3.42, 4.21, 2.85], [3.05, 0.68, 8.21], [1.37, 6.38, 9.18], [7.25, 6.96, 6.69], [3.91, 6.08, 8.7], [1.28, 8.61, 7.86], [8.27, 9.53, 2.67], [1.06, 0.78, 6.3], [0.32, 2.07, 1.33], [4.1, 4.68, 0.46], [4.62, 10.11, 4.47], [6.33, 4.35, 2.27], [7.53, 10.17, 5.07], [7.77, 7.59, 4.19], [0.46, 9.85, 1.04], [8.54, 3.97, 0.3], [5.26, 7.73, 3.72], [1.4, 4.7, 0.66], [2.53, 9.09, 5.66], [1.93, 6.39, 6.59]]}}, "density": {"method": "The volume that VASP's r²SCAN+rVV10 gave after the learned potential's quench.", "known_error": "It was 4% from the measured density (root mean square) in 45 oxide glasses and dense films.", "g_per_cm3": 6.53}, "thermal_conductivity": {"method": "Calculated by the harmonic theory of Allen and Feldman, in r²SCAN+rVV10 without spin, by our plane-wave PAW DFT code. That relaxed the cell's atoms again at its volume, to 0.003 eV/Å, and found its force constants by perturbation theory, at 500 eV and Γ. They were interpolated to 4×4×4 wavevectors, with the long-ranged forces of the Born charges. A mode's diffusivity sums its couplings to the others by the heat flux, and we gave that sum's delta function a Gaussian's standard deviation of 1.4 meV, which is four spacings of the lower half of the modes. The modes have Bose–Einstein statistics, and the structure is frozen at every temperature. Anharmonicity, the long free paths of sound waves, any electrons' heat and a film's interfaces are left out.", "known_error": "It usually reads low, and it failed its check on films. For about 55 bulk oxide glasses at room temperature, it gave a median 0.8 of the measured value, and 0.65 to 1.1 for eight in ten. About a quarter of those were measured as diffusivities, which we multiplied by our own heat capacities. For 19 oxide and nitride films the median was 0.8 too, but that range was 0.5 to 1.6, and it predicted the changes between one laboratory's films no better than assuming none. In–Zn and In–Ga–Zn oxides read 0.45 to 0.75, and no oxide of Hf or Zr could be checked. Other temperatures are nearly unchecked, and the cold values can be much lower still, as Si₃N₄'s was at 100 K.", "at_300_k_w_per_m_k": 0.931, "along_x_y_and_z_at_300_k_w_per_m_k": [0.911, 1.0, 0.878], "by_temperature_w_per_m_k": {"100 K": 0.377, "150 K": 0.571, "200 K": 0.727, "250 K": 0.844, "300 K": 0.931, "400 K": 1.04, "500 K": 1.11, "600 K": 1.15}}, "dielectric_response": {"method": "Perturbation theory in r²SCAN+rVV10 by our DFT code, on a shifted 2×2×2 mesh, with the ions' part from the harmonic modes at Γ. One soft mode can dominate that part in a cell.", "known_error": "These weren't themselves checked against measurements. In 356 oxide cells both constants were a median 2% above those of a method in VASP, whose static constant erred by about 25% against measured oxides. That one was 1.6 to 1.8 times too high for five of nine films with much La or Zr, and only 0.4 to 0.6 of the four highest measured constants, those of Nb₂O₅, SrTa₂O₆, LaLuO₃ and a bismuth borate.", "electronic_dielectric_constant": 3.59, "static_dielectric_constant": 13.4, "mean_born_charges_e": {"Al": 2.94, "Hf": 4.76, "O": -2.18}}, "run_times": ["r²SCAN+rVV10 relaxation, perturbation theory with a field and Allen–Feldman sums in our DFT code (98 atoms): 530 s on 16 vCPUs (AMD EPYC)."]}